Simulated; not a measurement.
{"formula": "Fe3Al9Si", "space_group": "P6_3/mmc", "property": "magnetic moments under pressure", "method": {"name": "r²SCAN, from cells of slightly less and more volume with the shape and atoms relaxed, at 0 K", "program": "dft", "known_error": "In our tests of r²SCAN on three strongly magnetic metals, the net moment's fall with pressure was within 12% of the measured one in two of them, but three times too small in YFe₂, and in 29 crystals whose d ln m/d ln V was 1 or more, another meta-GGA found no magnetic order in half, and typically differed by a factor of two in the rest."}, "notes": ["The remaining notes are on the crystal's structure and ground state.", "r²SCAN can give a metal moments that are too large, or that the real one lacks, and can choose the wrong order."], "structure": {"cell": {"a": 7.417, "c": 7.502}, "sites": [["Fe", "6h", 0.1207, 0.2414, 0.25], ["Al", "6h", 0.4579, 0.9158, 0.25], ["Al", "12k", 0.2004, 0.4008, 0.5634], ["Si", "2a", 0, 0, 0]], "relaxed_in": "r²SCAN", "starting_structure": "a guess, made by putting other elements into another crystal's structure, and relaxing or resizing it with learned potentials"}, "values": {"log_moment_slope_with_log_volume": 3.92, "hydrostatic_bulk_modulus_GPa": 121}, "ground_state": {"method": "r²SCAN", "program": "dft", "energy_above_hull_meV_per_atom": 0, "magnetic_order": "antiferromagnetic"}, "notes_on_the_results": {"notes": ["With 2% less and more volume (steps of 0.02 in ln V), and the shape and atoms relaxed, in the same magnetic order, the pressure changes by +2.55 and −2.29 GPa, which is a bulk modulus of 121 GPa. Each 1% of volume changes a by 0.31% and c by 0.37%.", "The integral of the spin density's size, which is 0.39 μB per atom, changes by −7.72% when squeezed and by +7.96% when stretched, so d ln m/d ln V is 3.92."]}, "run_times": {"this_property": ["r²SCAN relaxation in a fixed cell, 5 runs (26 atoms, 7×7×7 k-mesh, spin-polarised): from 40 s (1 step) to 2.2 min (4 steps) on 16 vCPUs (AMD EPYC), summing to 6.6 min."]}}